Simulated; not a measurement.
{"formula": "I2Cl", "space_group": "C2", "property": "effective masses", "method": {"name": "r²SCAN+rVV10 without spin–orbit coupling or phonons, as the bare bands' conductivity masses, averaged over each edge's carriers at 300 K", "program": "The DFT code and BoltzTraP2 26.3.1", "known_error": "In our tests against HSE06 with spin–orbit coupling, r²SCAN's mean masses were 8% off for the electrons of 12 semiconductors and 13% off for the holes of nine, which were mostly too light."}, "notes": ["A carrier's mass is the harmonic mean over directions.", "The distance to the next band is the least at one k-point, among the states within 0.1 eV of the edge.", "Spin–orbit coupling on its heavy atoms can change the masses markedly.", "Coordinates of k are in the reciprocal axes of the conventional cell.", "The remaining notes are on the crystal's structure and ground state.", "The gap of a halide in r²SCAN+rVV10 is typically 25 to 35% too narrow, by our tests.", "With spin–orbit coupling a gap in r²SCAN+rVV10 is usually too narrow, so it needn't be nearer the real one than the gap without."], "caution": "Some of these results are doubtful; see the notes after them.", "structure": {"cell": {"a": 6.967, "b": 5.37, "c": 12.257, "beta": 102.66}, "sites": [["I", "2a", 0, 0, 0], ["I", "2b", 0, 0.3143, 0.5], ["I", "4c", 0.0743, 0.6469, 0.1782], ["Cl", "4c", 0.1605, 0.2906, 0.3312]], "relaxed_in": "r²SCAN+rVV10", "starting_structure": "a calculated one from the Open Quantum Materials Database"}, "values": {"electron_mass_mₑ": 1.1, "electron_masses_by_direction_mₑ": {"at 2° from c": 0.67, "along b": 0.93, "at 2° from the normal to the bc plane": 6.4}, "electron_density_of_states_mass_mₑ": 1.4, "effective_density_of_conduction_states_at_300_K_per_cm3": 4.1e+19, "conduction_bottom_at": "Γ", "distance_to_the_next_conduction_band_eV": 0.36, "hole_mass_mₑ": 1.9, "hole_masses_by_direction_mₑ": {"at 15° from c": 0.96, "along b": 3.2, "at 15° from the normal to the bc plane": 4.9}, "hole_density_of_states_mass_mₑ": 7.2, "effective_density_of_valence_states_at_300_K_per_cm3": 4.8e+20, "valence_top_at": "zone-boundary point k = (1, 0, −0.5)", "distance_to_the_next_valence_band_eV": 0.0}, "ground_state": {"method": "r²SCAN+rVV10", "program": "dft", "energy_above_hull_meV_per_atom": 22, "magnetic_order": "none"}, "notes_on_the_results": {"notes": ["HSE06 puts the valence top at zone-boundary point k = (0.5, 0.5, −0.5), so the holes' masses may differ from these.", "With spin–orbit coupling the conduction bottom is at a point near k = (0.17, 0, 0), so the electrons' masses may differ from these.", "The remaining notes are on the crystal's structure and ground state.", "The crystal's relaxation moved far from the starting structure."]}, "run_times": {"this_property": ["r²SCAN+rVV10 single point with band energies, 2 runs (6 atoms, 50 k-points): 9 s (bands at 1 k-point) and 20 s (bands at 72 k-points) on 4 vCPUs (Intel Xeon).", "r²SCAN+rVV10 single point with band energies, 4 runs (6 atoms, 50 k-points): from 9 s to 35 s (both of those: bands at 320 k-points) on 16 vCPUs, summing to 73 s.", "BoltzTraP2, band interpolation and Boltzmann transport (6 atoms, 5 bands, 599 irreducible k-points): 6 s on 4 vCPUs (AMD EPYC).", "Together these used 22 vCPU-minutes."]}}